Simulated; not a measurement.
{"reaction": "Zr(NMe2)4(SMe2) → Zr(NMe2)4 + Me2S", "what": "Loss of SMe2 from (dimethyl sulfide)tetrakis(dimethylamido)zirconium as a neutral molecule, in the gas", "ligands": {"NMe2": "dimethylamido", "SMe2": "dimethyl sulfide"}, "about": "Each species is calculated as one uncharged molecule in vacuum, in its lowest form found, whatever its form in a real solid, liquid or vapour. Molecules are chosen to fill series, and some have never been made.", "series": ["Loss of SMe2 from M(NMe2)4(SMe2) as a neutral molecule, in the gas", "Loss of L from Zr(NMe2)4L as a neutral molecule, in the gas", "Loss of SMe2 from Zr(SMe2)Z4 as a neutral molecule, in the gas"], "method": {"program": "The DFT code, in Gaussian basis sets, with all electrons and scalar relativity (X2C).", "structures": "Shapes, conformers and spins were searched with the learned potential OrbMol-v2. The lowest few of each spin were then relaxed in PBE0-D3(BJ), which also gave the harmonic vibrations. That used x2c-TZVPPall on C and H, and the energies' basis on other atoms.", "energies": "Single points on those structures, each with a search for lower electronic states, in x2c-TZVPPall (quadruple zeta from K on) with added diffuse functions, and with no counterpoise correction. Open shells are unrestricted, and so is a singlet where that lowers it. Each species has the spin that is lowest in ωB97M-V, which is the main method. ωB97M(2) is a double hybrid.", "CCSD(T)": "On restricted Hartree–Fock orbitals, in x2c-TZVPPall, plus MP2's change on going to x2c-QZVPPall with added diffuse functions. Hf to Hg instead have cc-pwCVTZ-PP and cc-pwCVQZ-PP, with core potentials. The valence is correlated, with any shells just under it, and the rest is frozen. It isn't extrapolated to a complete basis.", "thermal_terms": "An ideal gas at 1 bar, of rigid rotors with PBE0-D3(BJ)'s unscaled harmonic vibrations. The entropy of modes under about 100 cm⁻¹ is damped by Grimme's formula. Only one conformer counts, so entropies and free energies of floppy molecules are rough. All the methods share these terms, and the spin–orbit shift.", "charges_and_bond_orders": "Intrinsic charges and spin populations come from the DFT code's own form of intrinsic atomic orbitals, and bond orders are Wiberg–Mayer indices in similar orbitals.", "spin_orbit_coupling": "Its shift is that of self-consistent two-component PBE0, in a triple-zeta basis with spin–orbit core potentials on heavy atoms. A light degenerate radical has its first-order lowering instead, and a free F, Cl or Br atom has its hydride's shift plus that lowering (an atom's from the DFT code's built-in PBE atom)."}, "check_against_measurements": "This reaction counts as unchecked, as the check had too few cases like it. On 25 measured binding enthalpies of neutral ligands (mostly CO on transition metals, and amines and ethers on group 13), ωB97M-V is off by a mean of 13 kJ/mol (12%), and misses the marks that were set beforehand.", "check_of_the_search": "Of 139 random reactions that were searched again, with 2.5 times the effort and other random starts, 0 of 263 species and 2 of 32 saddles came out over 4 kJ/mol lower. The largest fall in a barrier was 41 kJ/mol (13%). The reaction enthalpies moved by a mean of 0.1 kJ/mol (0.04%). That leaves out 1 whose repeat hadn't ended.", "products_less_reactants": {"enthalpy_at_298_K_kJ_per_mol": {"ωB97M-V": 42.5, "PBE0-D3(BJ)": 41.1, "r²SCAN-D4": 36.1, "ωB97M(2)": 41.6, "CCSD(T)": 42.8}, "agreement": "The 5 values agree on its sign. They span 7 kJ/mol, or 16% of ωB97M-V's.", "its_parts_kJ_per_mol": {"ωB97M-V electronic energy": 47.3, "spin–orbit shift": 0.0, "PBE0-D3(BJ) zero-point energy": -4.7, "heating to 298 K": -0.1}, "PBE0-D3(BJ)_entropy_at_298_K_J_per_mol_K": 178, "ωB97M-V_Gibbs_energy_at_1_bar_kJ_per_mol": {"298 K": -10, "500 K": -47, "700 K": -82}, "D3(BJ)_dispersion's_part_of_PBE0's_value_kJ_per_mol": 35.5}, "the_broken_bond_in_PBE0-D3(BJ)": {"ligand": "SMe2", "distances_Å": {"Zr–S": 2.95}, "bond_order": 0.22, "relaxed_force_constant_N_per_m": 29, "ligand's_intrinsic_charge_e": 0.14, "ligand's_Bader_charge_e": 0.04, "electronic_energy_to_part_the_unrelaxed_fragments_kJ_per_mol": 71, "their_relaxation_afterwards_kJ_per_mol": {"the rest": -25, "the ligand": -1}}, "ceilings_on_the_rate": {"method": "A rough ceiling, as no path was searched: the equilibrium constant, times the rate at which the two products would rejoin if every collision of hard spheres 5 Å across did so, and at most kT/h. A barrier to rejoining, a change of spin or the need to line up makes the real rate lower, perhaps by powers of ten. It's the forward rate alone, in the high-pressure limit, so a small molecule at a reactor's pressure can be far slower, and a surface far faster. The rates aren't checked against measurements, and an error of 10 kJ/mol changes one 8-fold at 300 °C. The methods share their entropies, whose error can be tenfold too, and isn't in the spread.", "200 °C": "In every method it's at the cap that kT/h sets, 10^13.0 per s, so the energies don't limit it.", "300 °C": "In every method it's at the cap that kT/h sets, 10^13.1 per s, so the energies don't limit it.", "400 °C": "In every method it's at the cap that kT/h sets, 10^13.1 per s, so the energies don't limit it."}, "species": [{"species": "Zr(NMe2)4(SMe2)", "name": "(dimethyl sulfide)tetrakis(dimethylamido)zirconium", "formula": "C10H30N4SZr", "spin": "singlet", "starts_relaxed": {"by the learned potential": 56, "by DFT, until clearly higher": 3}, "in_PBE0-D3(BJ)": {"bonds_to_the_centre": [{"ligand": "NMe2", "count": 2, "distances_Å": {"Zr–N": 2.064}, "bond_order": 0.95, "relaxed_force_constant_N_per_m": 254, "ligand's_intrinsic_charge_e": -0.35}, {"ligand": "NMe2", "count": 2, "distances_Å": {"Zr–N": 2.075}, "bond_order": 0.9, "relaxed_force_constant_N_per_m": 248, "ligand's_intrinsic_charge_e": -0.38}, {"ligand": "SMe2", "count": 1, "distances_Å": {"Zr–S": 2.95}, "bond_order": 0.22, "relaxed_force_constant_N_per_m": 29, "ligand's_intrinsic_charge_e": 0.14}], "angles_degrees": {"N–Zr–N": [95, 100, 116, 122], "N–Zr–S": [80, 86, 179]}, "centre's_charge_e": {"intrinsic": 1.34, "Bader": 2.4}, "dipole_moment_D": 2.98, "highest_filled_level_eV": -5.19, "orbital_gap_eV": 4.84, "zero_point_energy_kJ_per_mol": 1054.5, "entropy_at_298_K_J_per_mol_K": 730, "strongest_harmonic_infrared_bands_[cm⁻¹,km/mol]": [[985, 561], [1280, 205], [2941, 364], [2949, 747], [2978, 400]], "atoms_Å": "Zr 0.000 0.000 0.000; C 2.555 -1.094 -1.365; N 1.398 -1.407 -0.571; C 1.180 -2.825 -0.478; H 3.478 -1.522 -0.941; H 2.701 -0.012 -1.436; H 2.470 -1.484 -2.391; H 1.038 -3.287 -1.467; H 0.290 -3.046 0.118; H 2.028 -3.346 -0.006; C -1.892 -0.109 2.552; N -1.475 -0.670 1.297; C -2.329 -1.760 0.898; H -2.936 0.241 2.517; H -1.834 -0.838 3.377; H -1.273 0.746 2.832; H -3.384 -1.453 0.839; H -2.047 -2.135 -0.089; H -2.279 -2.604 1.605; C -0.868 -0.832 -2.977; N -1.049 -0.061 -1.783; C -2.185 0.819 -1.882; H -0.710 -0.194 -3.862; H -1.745 -1.462 -3.201; H -0.003 -1.490 -2.883; H -2.311 1.403 -0.964; H -3.124 0.267 -2.046; H -2.081 1.537 -2.711; C 1.111 2.555 -1.257; N 0.625 1.979 -0.029; C 0.530 2.966 1.011; H 2.138 2.941 -1.156; H 0.485 3.395 -1.593; H 1.111 1.814 -2.062; H 0.118 2.540 1.928; H 1.511 3.402 1.266; H -0.119 3.806 0.720; C 1.566 -1.624 2.988; S 1.480 0.112 2.549; C 3.153 0.385 1.965; H 1.907 -2.205 2.132; H 0.555 -1.933 3.248; H 2.226 -1.774 3.842; H 3.390 -0.328 1.177; H 3.181 1.393 1.554; H 3.866 0.303 2.785"}}, {"species": "Zr(NMe2)4", "name": "tetrakis(dimethylamido)zirconium (TDMAZ)", "formula": "C8H24N4Zr", "spin": "singlet", "starts_relaxed": {"by the learned potential": 32, "by DFT, until clearly higher": 2}, "in_PBE0-D3(BJ)": {"bonds_to_the_centre": [{"ligand": "NMe2", "count": 4, "distances_Å": {"Zr–N": 2.047}, "bond_order": 0.94, "relaxed_force_constant_N_per_m": 269, "ligand's_intrinsic_charge_e": -0.34}], "angles_degrees": {"N–Zr–N": [108, 109, 110, 111]}, "centre's_charge_e": {"intrinsic": 1.39, "Bader": 2.39}, "dipole_moment_D": 0.2, "highest_filled_level_eV": -5.68, "orbital_gap_eV": 5.37, "zero_point_energy_kJ_per_mol": 851.0, "entropy_at_298_K_J_per_mol_K": 625, "strongest_harmonic_infrared_bands_[cm⁻¹,km/mol]": [[541, 218], [984, 569], [1287, 212], [2960, 1021], [2992, 412]], "atoms_Å": "Zr 0.000 0.000 0.000; C -2.975 0.766 -0.880; N -1.595 0.504 -1.180; C -1.305 0.581 -2.590; H -3.282 1.771 -1.206; H -3.647 0.049 -1.376; H -3.153 0.695 0.195; H -1.902 -0.133 -3.176; H -0.250 0.349 -2.787; H -1.496 1.584 -3.000; C 2.268 -2.052 -0.642; N 0.865 -1.734 -0.676; C 0.091 -2.760 -1.329; H 2.686 -2.181 -1.652; H 2.837 -1.256 -0.154; H 2.462 -2.985 -0.092; H -0.968 -2.485 -1.364; H 0.164 -3.724 -0.803; H 0.422 -2.931 -2.364; C 2.409 1.508 1.038; N 1.392 1.513 0.017; C 1.496 2.656 -0.850; H 2.286 0.649 1.708; H 2.371 2.412 1.664; H 3.422 1.449 0.613; H 0.708 2.642 -1.607; H 1.401 3.602 -0.295; H 2.463 2.687 -1.374; C -1.067 0.834 2.648; N -0.641 -0.333 1.916; C -0.687 -1.531 2.709; H -0.995 1.735 2.028; H -2.113 0.753 2.982; H -0.451 1.009 3.543; H -0.350 -2.388 2.124; H -0.043 -1.458 3.599; H -1.704 -1.745 3.067"}}, {"species": "Me2S", "name": "dimethyl sulfide", "formula": "C2H6S", "smiles": "CSC", "spin": "singlet"}], "run_times": ["search over shapes, conformers and spins, with the learned potential OrbMol-v2, 3 runs (9 to 46 atoms): 14 to 820 s each on 4 vCPUs (AMD EPYC).", "PBE0-D3(BJ) relaxations and vibrations, in the DFT code, 2 runs (37 to 46 atoms): 526 to 998 s each on 16 vCPUs (AMD EPYC).", "single points in four functionals, with PBE0's charges and bond orders, in the DFT code, 2 runs (37 to 46 atoms): 180 to 589 s each on 16 vCPUs (AMD EPYC).", "PBE0-D3(BJ) relaxations and vibrations, in the DFT code (9 atoms): 12 s on 4 vCPUs (AMD EPYC).", "single points in four functionals, with PBE0's charges and bond orders, in the DFT code (9 atoms): 29 s on 4 vCPUs (AMD EPYC).", "PBE0 single points without and with spin–orbit coupling, in the DFT code, 2 runs (37 to 46 atoms): 14 to 64 s each on 16 vCPUs (AMD EPYC).", "CCSD(T) in a triple-zeta basis, and MP2 in a quadruple-zeta one, in the DFT code, 2 runs (37 to 46 atoms): 71 to 255 s each on one H200.", "PBE0 single points without and with spin–orbit coupling, in the DFT code (9 atoms): 4 s on 4 vCPUs (AMD EPYC).", "CCSD(T) in a triple-zeta basis, and MP2 in a quadruple-zeta one, in the DFT code (9 atoms): 10 s on 8 vCPUs (AMD EPYC).", "PBE0-D3(BJ) single points of the two unrelaxed fragments, in the DFT code (37 atoms): 30 s on 16 vCPUs (AMD EPYC)."]}